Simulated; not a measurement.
{"formula": "SrCa7Mn5Ti3O22", "space_group": "P1", "property": "band gap", "method": {"name": "HSE06, without phonons or spin–orbit coupling", "program": "dft", "known_error": "In our tests on 44 magnetic insulators of 3d metals, HSE06 missed the measured gap, mostly an edge of absorption, by 0.7 eV on average, and was usually too wide."}, "notes": ["The least direct gap is taken within one spin.", "HSE06 can hold up moments and open a false gap in a compound that is really a metal, as many with one d electron or a mixed valence are.", "Coordinates of k are in the reciprocal axes of the conventional cell.", "The remaining notes are on the crystal's structure and ground state.", "r²SCAN+U can choose the wrong magnetic order, or give one to a crystal that really has none."], "caution": "The crystal's structure or ground state is in some doubt; see the notes after the results.", "structure": {"cell": {"a": 7.619, "b": 7.714, "c": 7.616, "alpha": 89.3, "beta": 89.56, "gamma": 89.99}, "sites": [["Sr", "1a", -0.0004, -0.0119, -0.0072], ["Ca", "1a", 0.0095, 0.9478, 0.5035], ["Ca", "1a", 0.5098, 0.4701, 0.9501], ["Ca", "1a", 0.5206, 0.498, 0.478], ["Ca", "1a", 0.5193, 0.9777, 0.4582], ["Ca", "1a", 0.519, 0.9743, 0.9768], ["Ca", "1a", 0.9714, 0.4613, 0.9707], ["Ca", "1a", 0.9836, 0.4415, 0.5077], ["Mn", "1a", 0.2685, 0.1972, 0.7303], ["Mn", "1a", 0.7537, 0.217, 0.7284], ["Mn", "1a", 0.7569, 0.7128, 0.7325], ["Mn", "1a", 0.7561, 0.2301, 0.2375], ["Mn", "1a", 0.7625, 0.7364, 0.2338], ["Ti", "1a", 0.2516, 0.6914, 0.2327], ["Ti", "1a", 0.2569, 0.2401, 0.2459], ["Ti", "1a", 0.2622, 0.7122, 0.7316], ["O", "1a", 0.0038, 0.6853, 0.6978], ["O", "1a", 0.0043, 0.231, 0.2002], ["O", "1a", 0.0094, 0.2352, 0.7545], ["O", "1a", 0.0433, 0.8064, 0.2515], ["O", "1a", 0.2245, 0.9485, 0.7663], ["O", "1a", 0.2261, 0.6351, 0.9908], ["O", "1a", 0.2313, 0.4675, 0.3159], ["O", "1a", 0.2438, 0.1135, 0.4458], ["O", "1a", 0.3022, 0.7398, 0.4922], ["O", "1a", 0.2993, 0.1775, 0.0176], ["O", "1a", 0.3063, 0.4392, 0.7036], ["O", "1a", 0.4807, 0.7554, 0.1975], ["O", "1a", 0.5127, 0.7386, 0.779], ["O", "1a", 0.5146, 0.2601, 0.2812], ["O", "1a", 0.5207, 0.1403, 0.7134], ["O", "1a", 0.7212, 0.4642, 0.703], ["O", "1a", 0.7258, 0.2491, 0.9836], ["O", "1a", 0.7326, 0.7638, 0.4854], ["O", "1a", 0.7283, 0.9908, 0.2042], ["O", "1a", 0.7825, 0.4853, 0.268], ["O", "1a", 0.7934, 0.7149, 0.9833], ["O", "1a", 0.7999, 0.1782, 0.4849]], "relaxed_in": "r²SCAN+U (U = 1.7 eV on Mn and 1.4 eV on Ti)", "starting_structure": "a calculated one from the Alexandria database"}, "values": {"band_gap_eV": 1.53, "gap_type": "indirect", "valence_top_at": "zone-boundary point k = (0, 0.5, 0.5)", "conduction_bottom_at": "Γ", "least_direct_gap_eV": 1.73, "least_direct_gap_at": "zone-boundary point k = (0.5, 0, 0)", "sizes_of_the_largest_moments_within_atomic_spheres_μB": {"Mn": 3.3}}, "ground_state": {"method": "r²SCAN+U", "program": "dft", "energy_above_hull_meV_per_atom": 94, "band_gap_eV": 0.47, "magnetic_order": "ferrimagnetic"}, "notes_on_the_results": {"notes": ["Both edges belong to the majority spin.", "The remaining notes are on the crystal's structure and ground state.", "Against the structure on which the magnetic orders were first compared, the lowest one's relaxation strains the crystal by up to 1.3% and shifts atoms by up to 0.09 Å."]}, "run_times": {"this_property": ["HSE06 single point (38 atoms, 16 k-points, spin-polarised): 95 s on 16 vCPUs (AMD EPYC)."]}}